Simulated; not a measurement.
{"property": "how strain changes a hop's barrier", "host": "zinc-blende InP", "formula": "InP", "defect": "an interstitial H", "symbol": "H_i", "method": "Plane-wave PAW DFT, in a supercell of 256 sites with one k-point away from Γ, Gaussian smearing of 0.01 eV and no symmetry, at 0 K and without vibrations, dispersion or spin–orbit coupling. The starts are the lowest form and the highest saddle of the lowest path for long-range travel that a search with elastic bands had found in r²SCAN, without strain and with an older build. r²SCAN relaxed the atoms to 0.005 eV/Å without strain, and to 0.01 at each strain of the series. The saddle, to twice those forces, came from a minimum-mode search that tested its curvature and order once but not its ends, and was mostly followed by relaxations across that mode and our own Newton steps along it. HSE06 and PBEsol each moved the atoms again, without strain. Each method has its own lattice and elastic constants, and its cutoff's middle is 570 eV in r²SCAN, 510 eV in HSE06 and 510 eV in PBEsol. Each relaxed cell was searched for lower electronic states. A strained one starts from the unstrained structure and magnetic order, so another form may come lower under strain. Dipoles come from the stress less the perfect supercell's, averaged over the defect's own symmetry. Charged formation energies have Kumagai and Oba's correction, with r²SCAN's static permittivity and its slope in the strain. Their dipoles take the band edge's own slope, in place of the program's estimated offset. A barrier is a plain difference of energies.", "known_error": "This kind missed its check against measurements. The main methods missed five measured migration volumes, all small, by 93% of their mean size on average. Only one was in a host with a gap, germanium, where r²SCAN has the right sign but over twice the size. No saddle's anisotropy was checked. A migration volume can depend on the supercell's size, mostly in oxides and Ge. In r²SCAN a larger supercell changed 13 of 77 migration volumes by over 10% and 0.5 Å³, with a median of 19% among those. Ten of them were among the 32 in oxides, and two among the five in Ge.", "definitions": "Strain and stress are positive in tension. The conventional cell's a lies along x and its b in the plane of x and y, and tensors are listed as xx, yy, zz, yz, xz and xy. The elastic dipole is minus the formation energy's slope in the strain, with the atoms' chemical potentials fixed. The relaxation volume is that energy's slope in the pressure, where 1 Å³ is 6.24 meV/GPa. It's the crystal's change of volume at a fixed number of sites. An atom's listed neighbours are only its nearest, and may leave out bonds that are over about a tenth longer. A charged defect's values depend on where its electrons go, and have the Fermi level tied to the valence band's top unless they name the conduction band. Where a strain splits either edge, dipoles and slopes take its mean. The barrier is the saddle's energy over the lowest form's, which needn't lie beside it, and leaves out the defect's formation. The migration dipole is the saddle's less the mean over the lowest form's orientations, and a positive migration volume means that pressure raises the barrier. Under biaxial strain the crystal is a film on the named plane with a free face, and under uniaxial stress a bar along the named direction with free sides, both by linear elasticity. Slopes are for the printed orientation under each equivalent plane or direction. The series takes at each sign the one that lowers the energy most, as if the defect could turn, and does so for the form and the saddle separately, so it gives the easiest copy of this hop, which needn't be enough for long-range travel. The barrier's slopes hold only while a strain splits the lowest form's orientations by less than kT.", "notes": ["This charge needn't be the stable one at a given Fermi level.", "At a biaxial strain of -2% in r²SCAN, the lowest form may have changed its form, as an atom moved 0.31 Å."], "host_crystal": {"space_group": "F-43m", "a_b_c_Å": {"r²SCAN": [5.907, 5.907, 5.907], "HSE06": [5.902, 5.902, 5.902], "PBEsol": [5.878, 5.878, 5.878]}, "volume_per_atom_Å3": {"r²SCAN": 25.76, "HSE06": 25.7, "PBEsol": 25.39}, "bulk_modulus_GPa": {"r²SCAN": 68, "HSE06": 69, "PBEsol": 67}, "elastic_constants_in_r²SCAN_GPa": {"C11": 98, "C12": 53, "C44": 46}, "band_gap_eV": {"r²SCAN": 1.03, "HSE06": 1.36, "PBEsol": 0.57}, "gap_under_pressure_meV_per_GPa": {"r²SCAN": 85.4, "HSE06": 88.6, "PBEsol": 80.3}}, "lowest_form": {"charge": 1, "net_spin_μB": 0, "structure_in_r²SCAN": {"point_group_within_0.04_Å": "3m", "in_words": "One H lies between the sites, with 1 P at 1.42 Å. The host's other largest moves are In by 0.62 Å and P by 0.38 Å.", "nearest_atoms_Å": ["H 0.00 0.00 0.00", "P -0.82 -0.82 -0.82", "In 1.24 1.24 1.24"]}, "Bader_charges_and_volumes_in_r²SCAN": "H -0.55 e and 9.0 Å³; the perfect host's In +0.97 e and 21.6 Å³; the perfect host's P -0.97 e and 30.0 Å³", "elastic_dipole_eV": {"r²SCAN": [6.0, 6.0, 6.0, 0.9, 0.9, 0.9], "HSE06": [6.2, 6.2, 6.2, 1.1, 1.1, 1.1], "PBEsol": [5.9, 5.9, 5.9, 0.9, 0.9, 0.9]}, "relaxation_volume_Å3": {"r²SCAN": 14.1, "HSE06": 14.3, "PBEsol": 14.3}, "relaxation_volume_with_the_Fermi_level_at_the_conduction_band_Å3": {"r²SCAN": 27.8, "HSE06": 28.5, "PBEsol": 27.1}}, "saddle": {"charge": 1, "net_spin_μB": 0, "structure_in_r²SCAN": {"point_group_within_0.04_Å": "mm2", "in_words": "One H lies between the sites, with 2 P at 1.85 Å and 1 In at 2.10 Å. The host's other largest moves are In by 0.44 Å.", "nearest_atoms_Å": ["H 0.00 0.00 0.00", "P 1.31 0.15 1.31", "P -1.31 0.15 -1.31", "In 0.00 2.10 0.00"]}, "Bader_charges_and_volumes_in_r²SCAN": "H -0.02 e and 5.2 Å³", "elastic_dipole_eV": {"r²SCAN": [1.0, 4.2, 1.0, 0.0, -3.7, 0.0], "HSE06": [0.9, 4.3, 0.9, 0.0, -3.7, 0.0], "PBEsol": [1.1, 4.0, 1.1, 0.0, -3.4, 0.0]}, "relaxation_volume_Å3": {"r²SCAN": 4.8, "HSE06": 4.7, "PBEsol": 4.9}, "relaxation_volume_with_the_Fermi_level_at_the_conduction_band_Å3": {"r²SCAN": 18.5, "HSE06": 18.9, "PBEsol": 17.7}}, "hop": {"largest_moves_between_its_ends": "H by (1.8, 0.0, 1.8) Å and In by (-0.7, 0.0, -0.7) Å", "barrier_eV": {"r²SCAN": 0.91, "HSE06": 1.01, "PBEsol": 0.69}, "migration_dipole_eV": {"r²SCAN": [-5.1, -1.8, -5.1, 0.0, -3.7, 0.0], "HSE06": [-5.3, -1.8, -5.3, 0.0, -3.7, 0.0], "PBEsol": [-4.9, -2.0, -4.9, 0.0, -3.4, 0.0]}, "migration_volume_Å3": {"r²SCAN": -9.3, "HSE06": -9.5, "PBEsol": -9.4}, "slopes_of_the_barrier": {"meV_per_%_of_biaxial_strain": {"(0 0 1), (1 0 0)": {"r²SCAN": 14, "HSE06": 15, "PBEsol": 14}, "(0 1 0)": {"r²SCAN": 81, "HSE06": 86, "PBEsol": 75}}, "meV_per_%_of_strain_under_uniaxial_stress": {"[1 1 0], [1 -1 0], [0 1 1], [0 1 -1]": {"r²SCAN": 7, "HSE06": 7, "PBEsol": 7}, "[1 0 -1]": {"r²SCAN": 3, "HSE06": 5, "PBEsol": 2}, "[1 0 1]": {"r²SCAN": 77, "HSE06": 80, "PBEsol": 72}}}, "classical_rates_with_an_assumed_prefactor_of_1e13_per_s": {"at_400_°C": {"log10_of_hops_per_s": {"r²SCAN": 6.1, "HSE06": 5.4, "PBEsol": 7.8}, "factor_at_1_GPa_of_pressure": {"r²SCAN": 2.7, "HSE06": 2.8, "PBEsol": 2.7}, "range_of_the_methods_in_decades": 2.4}}}, "agreement_of_the_methods": "Each of the defect's volumes and slopes has 3 methods. Of the 8 that aren't close to zero, they agree on every sign, and their range is a median 6% of the largest size.", "series_in_r²SCAN": {"hydrostatic_pressure": {"volume_change_%": [-1.5, 0.0, 1.5], "pressure_GPa": [1.06, 0.0, -0.99], "lowest_form": {"mean_distance_from_H_to_its_1_nearest_P_Å": [1.42, 1.422, 1.424]}, "saddle": {"mean_distance_from_H_to_its_2_nearest_P_Å": [1.844, 1.852, 1.861]}, "barrier_eV": [0.854, 0.915, 0.973]}, "biaxial_strain_on_(0 0 1)_unless_another_is_named": {"strain_%": [-2.0, -1.0, 0.0, 1.0, 2.0], "stress_GPa": [-1.98, -0.96, 0.0, 0.9, 1.75], "volume_change_per_unit_strain": 0.91, "lowest_form": {"mean_distance_from_H_to_its_1_nearest_P_Å": [1.422, 1.422, 1.422, 1.424, 1.425]}, "saddle": {"plane": ["(0 1 0)", "(0 1 0)", null, "(0 0 1)", "(0 0 1)"], "mean_distance_from_H_to_its_2_nearest_P_Å": [1.825, 1.838, 1.852, 1.852, 1.853]}, "barrier_eV": [0.767, 0.837, 0.915, 0.931, 0.951]}, "uniaxial_stress_along_[1 1 0]_unless_another_is_named": {"strain_%": [-1.0, 0.0, 1.0], "stress_GPa": [-0.94, 0.0, 0.91], "volume_change_per_unit_strain": 0.45, "lowest_form": {"direction": ["[1 -1 0]", null, "[1 1 0]"], "mean_distance_from_H_to_its_1_nearest_P_Å": [1.423, 1.422, 1.424]}, "saddle": {"direction": ["[1 0 1]", null, "[1 0 -1]"], "mean_distance_from_H_to_its_2_nearest_P_Å": [1.839, 1.852, 1.853]}, "barrier_eV": [0.846, 0.915, 0.931]}}, "run_times": ["r²SCAN relaxation and search for lower states of the perfect supercell, in the DFT code (256 atoms): 238 s on 32 vCPUs (AMD EPYC).", "r²SCAN relaxation and search for lower states, in the DFT code (257 atoms): 236 s on 32 vCPUs (AMD EPYC).", "r²SCAN relaxations and searches for lower states under strain of the perfect supercell, in the DFT code, 7 runs (256 atoms): 348 to 792 s each on 32 vCPUs (AMD EPYC).", "r²SCAN relaxations and searches for lower states under strain, in the DFT code (257 atoms): 1,806 s on 32 vCPUs (AMD EPYC).", "r²SCAN saddle search and search for lower states, in the DFT code (257 atoms): 993 s on 32 vCPUs (AMD EPYC).", "r²SCAN saddle searches and searches for lower states under strain, in the DFT code (257 atoms): 1,551 s on 32 vCPUs (AMD EPYC).", "HSE06 relaxation and search for lower states of the perfect supercell, in the DFT code (256 atoms): 87 s on one H200.", "HSE06 relaxation and search for lower states, in the DFT code (257 atoms): 98 s on one H200.", "HSE06 saddle search and search for lower states, in the DFT code (257 atoms): 101 s on one H200.", "PBEsol relaxation and search for lower states of the perfect supercell, in the DFT code (256 atoms): 143 s on 32 vCPUs (AMD EPYC).", "PBEsol relaxation and search for lower states, in the DFT code (257 atoms): 155 s on 32 vCPUs (AMD EPYC).", "PBEsol saddle search and search for lower states, in the DFT code (257 atoms): 139 s on 32 vCPUs (AMD EPYC)."]}